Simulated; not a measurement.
{"formula": "Na2Sn(OH)6", "space_group": "R-3", "property": "Bader charges", "method": {"name": "r²SCAN+rVV10, with Bader's analysis of the density", "program": "our DFT code", "known_error": "In our tests on over 100 crystals, our DFT code's and VASP's mean charges of an element differed by 0.01 e in the median, and by about 0.3 e at most, in perchlorates, where our DFT code's match a calculation with all the electrons."}, "notes": ["A Bader charge is not an oxidation state: in a salt it's usually smaller, and in an alloy it also counts how the atoms share the space.", "Our own script averages the atoms' charges, and gives any maximum of the density on a bond between two like atoms of a non-metal or metalloid to those atoms.", "The values leave out spin–orbit coupling.", "The remaining notes are on the crystal's structure and ground state.", "A real form can lie above another if it is made at high pressure or temperature. DFT can also misrank two forms, as r²SCAN puts rutile above anatase, and hcp Co above bcc.", "The gap in r²SCAN+rVV10 is typically 20 to 30% too narrow, by our tests."], "caution": "The crystal's structure or ground state is in some doubt; see the notes after the results.", "values": {"mean_charges_e": {"Na": 0.88, "Sn": 2.58, "O": -1.3, "H": 0.57}, "mean_basin_volumes_Å3": {"Na": 8.0, "Sn": 10.0, "O": 16.4, "H": 2.4}}, "structure": {"cell": {"a": 5.875, "c": 13.922}, "sites": [["Na", "6c", 0, 0, 0.333], ["Sn", "3a", 0, 0, 0], ["O", "18f", 0.0373, 0.3724, 0.7479], ["H", "18f", 0.0937, 0.7057, 0.519]], "relaxed_in": "r²SCAN+rVV10", "starting_structure": "a calculated one from the Materials Project"}, "ground_state": {"method": "r²SCAN+rVV10", "program": "our DFT code", "energy_above_hull_meV_per_atom": 8, "magnetic_order": "none"}, "notes_on_the_results": {"notes": ["The remaining notes are on the crystal's structure and ground state.", "The crystal's relaxation moved far from the starting structure.", "The crystal lies 8 meV per atom above another structure of this formula, one from OQMD in space group P-3."]}, "run_times": {"this_property": ["Our DFT code, r²SCAN+rVV10 single point with Bader charges (15 atoms, 7×7×7 k-mesh): 6 s on 16 vCPUs (AMD EPYC)."]}}